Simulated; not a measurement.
{"formula": "ZnO", "space_group": "F-43m", "property": "core-level binding energy in X-ray photoemission", "of": {"line": "Zn 2p3/2"}, "method": {"name": "HSE06 without the valence electrons' spin–orbit coupling, with a core electron taken out of one atom in a supercell of 54 atoms, and the valence electrons relaxed (ΔSCF)", "program": "dft", "known_error": "In our tests without moments, this calculation in HSE06 put 15 measured lines of elements past Ti too low by 0.4 to 2.8 eV, so only differences between one element's crystals should be set against measurements."}, "notes": ["The hole leaves the supercell charged. The DFT code adds 0.54 eV for its periodic images, with the electrons' permittivity of 4.5 that it gives in r²SCAN.", "Counted from the valence band's top, an energy tells as much of that top as of the atom's charge, and a spectrum that is counted from the Fermi level would lie higher.", "The energies are the calculation's own, with no measured line to set their scale. In the supercell, the DFT code's search for a lower state of the electrons was off. Satellites, vibrations and surfaces are left out.", "The remaining notes are on the crystal's structure and ground state.", "A real form can lie above another if it is made at high pressure or temperature. DFT can also misrank two forms, as r²SCAN puts rutile above anatase, and hcp Co above bcc.", "The gap of an oxide of Zn, Cd, In or tetravalent Sn in r²SCAN is often half the real one."], "caution": "The crystal's structure or ground state is in some doubt; see the notes after the results.", "structure": {"cell": {"a": 4.553}, "sites": [["Zn", "4a", 0, 0, 0], ["O", "4c", 0.25, 0.25, 0.25]], "relaxed_in": "r²SCAN", "starting_structure": "a calculated one from the Materials Project"}, "values": {"binding_energy_from_the_valence_band_top_eV": 1016.51, "counted_from": "the valence band's top"}, "ground_state": {"method": "r²SCAN", "program": "dft", "energy_above_hull_meV_per_atom": 9, "magnetic_order": "none"}, "notes_on_the_results": {"notes": ["The same calculation in plain r²SCAN gives 1022.66 eV. Part of that difference is the core's own, and alike in all of the element's crystals.", "The remaining notes are on the crystal's structure and ground state.", "The crystal lies 9 meV per atom above another structure of this formula, a measured one (COD 2300450) in space group P6_3mc."]}, "run_times": {"this_property": ["HSE06 single point (2 atoms, 432 k-points): 6 s on 16 vCPUs (AMD EPYC).", "r²SCAN DFPT permittivity and Born charges with their ground state (2 atoms, 11×11×11 k-mesh, 11×11×11 k-mesh for the density and further k-points of its own for the field's response): 15 s on 4 vCPUs (AMD EPYC).", "pydefect, image-charge correction: 1 s on 4 vCPUs (AMD EPYC).", "HSE06 ΔSCF core-level binding energy from a ground state and a spin-polarised core-hole run (54 atoms, 16 k-points): 8.0 min on 16 vCPUs (AMD EPYC).", "r²SCAN single point (2 atoms, 432 k-points): 4 s on 4 vCPUs (AMD EPYC).", "r²SCAN ΔSCF core-level binding energy from a ground state and a spin-polarised core-hole run (54 atoms, 16 k-points): 33 s on 16 vCPUs (AMD EPYC).", "Together these used 2.3 vCPU-hours."]}}